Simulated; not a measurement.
{"material": "amorphous SiO₂/largely crystalline HfO₂ with an oxide layer of 75% Sn and 25% Lu", "family": "dipole layers between amorphous silica and largely crystalline hafnia", "design": {"dopant": "Lu", "codopant": "Sn", "share": 75}, "added_cations_1e14_per_cm2": {"Lu": 1.81, "Sn": 5.44}, "method": "Learned potentials made this structure. NEP89 quenched the two films, and PET-MAD relaxed them, and then, with every mass set to 25 u, melted the middle of the stack at 5000 K, held it at 3200 K for 4.5 ps, cooled it to 1400 K in 9 ps and then to 100 K, and relaxed it. r²SCAN at 500 eV (PAW, Γ point, dipole correction) then relaxed it for up to 12 steps, towards 0.12 eV/Å. Atoms tagged 0 stayed where the potentials put them, and those tagged 2 moved as one body. The undoped stacks' and crystalline oxides' values were calculated beforehand in the DFT code, with the same PAW files. A threshold shift is the vacuum step of a blank, which is the same stack with a layer of HfO₂, less this stack's.", "check_against_measurements": "This method missed its check: for six elements, differences between mean shifts were 0.32 V off, where 0.25 was allowed and predicting no change gives 0.44. That supports a large change's direction, and not its size. The other quantities are unchecked. No measured shift was compared for Lu. No measured shift was compared for Sn.", "limits": "There is no silicon channel, gate metal or fixed charge, and the layer was put at the interface by hand. The potentials have no explicit long-range electrostatics. PET-MAD's energies favour large dipoles more than r²SCAN's do, so it probably exaggerates differences between layers. The slab's free faces can set its gap. The melt's height is fixed by an assumed volume for each oxide, which the added thickness mostly repeats.", "note": "This is one small glass. Its step scatters from glass to glass by 0.6 to 1.2 V, depending on the layer, so only the mean of many is a prediction. A state's shares are as the DFT code divides it among the atoms, and another division would give other shares.", "zero_of_the_shifts": "The blank only adds HfO₂ to HfO₂, which should shift nothing, yet its vacuum step lies 0.26 ± 0.05 V from that of the stack with no layer, for an unknown cause. So the zero of these shifts is unsure by about that much, and those from the blank were mostly more negative than the measured ones. This layer's mean shift is negative from the blank and positive from the stack with no layer, so the calculation doesn't show which way it moves a threshold.", "threshold_shift_of_all_cells_V": {"mean": -0.09, "standard_error": 0.071, "cells": 122, "mean_from_the_stack_with_no_layer": 0.162}, "r2SCAN": {"vacuum_step_hafnia_less_silica_eV": -0.979, "slab_gap_eV": 3.111, "highest_filled_state_shares": {"O": 0.92, "Si": 0.0, "Hf": 0.04, "Lu": 0.03, "Sn": 0.0}, "lowest_empty_state_shares": {"O": 0.59, "Si": 0.04, "Hf": 0.06, "Lu": 0.01, "Sn": 0.3}, "threshold_shift_V": -0.648, "largest_force_left_eV_per_angstrom": 0.076, "dopants": {"Lu": {"effective_coordination_number": 5.13, "oxygen_bond_angstrom": 2.159, "share_of_its_oxygens_on_Si": 0.18, "share_of_its_oxygens_on_Hf": 0.82}, "Sn": {"effective_coordination_number": 4.92, "oxygen_bond_angstrom": 2.012, "share_of_its_oxygens_on_Si": 0.41, "share_of_its_oxygens_on_Hf": 0.63}}, "Si_O_Si_bridges": 41, "oxygens_on_one_Si": 14, "O_O_bonds": 0}, "structure_from_the_learned_potentials": {"cell_angstrom": [10.5, 10.5, 29.0], "elements": "O O O Si O Si Si Si O O O O O O Si O Si Si O O O O O O Si O Si O O Si Si Si O Si O O O Si Si O O O O O O O O Si O O O Si O Si O O O O O O Si O Si O Si O Si O Si O Si O O O O O O O Hf O O O O O O Hf Hf Hf O Hf O Hf O O Hf O O O O O O O O O O Hf O O Hf O O O O Hf O Hf Hf O O O O Hf O Hf O O Hf O O O Hf Hf O O Hf Hf Hf Hf O Hf Hf O O Hf Lu O Sn O O O O Sn Lu O O Sn O O O Sn Sn O O Sn O O O", "tags": "10100011111111100111100011000101010111110011101110101110000000100111000011211211212212221111122212121121122211221111222221211221111121222221222111111111111111111111111", "positions_angstrom": [[5.114, 5.293, 10.013], [4.009, 0.845, 5.631], [1.402, 2.3, 12.535], [4.506, 9.771, 5.746], [3.148, 3.468, 6.098], [2.521, 4.906, 6.695], [3.6, 4.898, 9.635], [9.17, 2.974, 9.17], [4.676, 10.118, 11.854], [1.115, 8.776, 14.486], [9.65, 3.598, 12.508], [9.595, 1.038, 12.164], [2.623, 5.82, 10.54], [8.249, 7.875, 12.473], [4.2, 3.052, 15.607], [4.399, 2.02, 7.991], [7.486, 9.611, 5.937], [4.131, 1.956, 9.584], [2.063, 10.219, 12.103], [3.218, 0.635, 9.899], [7.807, 1.673, 14.157], [7.993, 0.663, 5.796], [10.472, 0.589, 6.181], [8.596, 8.468, 5.523], [5.967, 0.248, 10.989], [5.373, 7.464, 11.536], [9.773, 7.464, 6.079], [3.448, 8.718, 5.035], [9.188, 4.302, 8.208], [3.21, 9.991, 11.035], [3.411, 1.947, 6.694], [8.63, 7.214, 11.074], [0.634, 7.739, 5.19], [10.49, 2.325, 11.787], [2.069, 1.305, 7.352], [3.195, 8.473, 10.533], [0.991, 6.094, 14.322], [8.347, 0.602, 13.11], [1.636, 7.433, 13.746], [8.11, 3.461, 10.331], [2.666, 6.396, 5.987], [0.243, 10.16, 8.576], [9.276, 8.384, 10.127], [3.399, 3.33, 10.016], [7.201, 0.212, 11.99], [9.349, 5.873, 6.006], [6.041, 9.827, 9.675], [2.051, 7.314, 10.744], [1.12, 7.67, 9.513], [8.902, 1.745, 8.074], [5.486, 1.717, 10.476], [9.834, 4.478, 6.72], [7.409, 6.567, 10.243], [8.454, 4.409, 11.624], [10.451, 2.576, 10.151], [1.863, 9.152, 6.875], [10.144, 7.732, 7.656], [6.03, 9.548, 5.164], [9.42, 3.087, 5.915], [0.948, 4.583, 6.869], [9.185, 1.55, 6.474], [3.348, 5.159, 8.052], [5.823, 6.738, 10.174], [7.209, 9.273, 7.5], [2.166, 7.961, 5.761], [8.551, 9.602, 18.453], [10.412, 8.576, 8.987], [9.369, 5.765, 11.371], [1.078, 0.036, 7.236], [4.611, 9.432, 7.344], [5.838, 8.989, 8.298], [5.655, 7.423, 8.687], [4.932, 4.414, 15.191], [2.976, 7.964, 19.733], [1.629, 4.28, 23.913], [1.178, 0.83, 15.23], [2.963, 0.7, 19.58], [4.068, 0.771, 23.963], [9.69, 0.724, 18.652], [5.738, 4.275, 20.316], [1.664, 2.534, 21.956], [9.623, 0.984, 16.526], [1.628, 0.78, 23.909], [6.88, 7.775, 23.914], [0.482, 0.746, 20.335], [5.505, 4.275, 22.44], [0.257, 4.277, 22.437], [8.174, 6.024, 23.537], [7.877, 3.861, 15.641], [7.054, 2.496, 19.788], [5.973, 2.909, 18.125], [1.857, 6.03, 19.738], [5.738, 7.998, 20.155], [4.07, 4.273, 23.964], [5.505, 0.773, 22.441], [9.318, 0.776, 23.965], [6.255, 9.289, 14.398], [1.666, 9.525, 21.955], [0.118, 3.857, 16.289], [9.321, 4.275, 23.963], [6.115, 6.884, 14.312], [8.347, 0.895, 20.16], [9.637, 2.528, 22.147], [4.687, 8.985, 17.244], [8.469, 6.061, 14.611], [8.172, 9.523, 23.539], [9.642, 9.528, 22.15], [4.389, 2.523, 22.15], [7.197, 9.631, 19.94], [3.072, 4.041, 19.812], [6.915, 6.026, 21.954], [9.64, 6.026, 22.144], [0.546, 7.765, 20.256], [4.64, 4.324, 18.556], [0.521, 4.258, 20.248], [9.775, 4.31, 18.56], [8.171, 2.525, 23.54], [4.39, 9.522, 22.147], [6.916, 9.52, 21.956], [6.88, 4.277, 23.91], [1.63, 7.774, 23.907], [1.421, 2.479, 16.423], [1.666, 6.022, 21.951], [7.969, 7.986, 14.42], [3.811, 10.251, 14.417], [4.39, 6.023, 22.147], [0.254, 0.779, 22.44], [5.873, 0.731, 20.281], [3.345, 3.239, 17.045], [5.87, 6.013, 18.317], [1.788, 9.577, 19.809], [2.011, 2.36, 19.966], [9.322, 7.774, 23.96], [8.59, 2.518, 18.161], [0.257, 7.774, 22.435], [5.508, 7.773, 22.44], [2.921, 6.022, 23.536], [2.92, 2.525, 23.538], [4.07, 7.772, 23.964], [7.289, 5.97, 19.813], [2.922, 9.522, 23.538], [6.914, 2.524, 21.957], [6.877, 0.774, 23.91], [5.27, 10.281, 15.876], [10.022, 4.744, 14.474], [3.266, 7.361, 13.82], [7.724, 1.987, 16.206], [6.916, 0.323, 16.809], [7.154, 4.543, 12.557], [2.862, 2.639, 14.737], [5.219, 1.827, 15.623], [4.557, 7.573, 18.57], [9.678, 7.734, 18.385], [1.279, 7.474, 12.135], [0.822, 2.346, 18.326], [2.384, 0.898, 13.646], [3.35, 5.991, 18.254], [8.571, 5.855, 18.194], [8.322, 4.193, 20.058], [4.903, 8.226, 13.295], [10.335, 9.812, 15.591], [0.587, 5.926, 18.272], [8.935, 9.868, 14.028], [6.702, 4.973, 14.453], [9.212, 8.255, 16.115], [0.656, 9.672, 18.102], [8.235, 7.714, 20.047]]}, "structure_after_r2SCAN": {"cell_angstrom": [10.5, 10.5, 29.0], "elements": "O O O Si O Si Si Si O O O O O O Si O Si Si O O O O O O Si O Si O O Si Si Si O Si O O O Si Si O O O O O O O O Si O O O Si O Si O O O O O O Si O Si O Si O Si O Si O Si O O O O O O O Hf O O O O O O Hf Hf Hf O Hf O Hf O O Hf O O O O O O O O O O Hf O O Hf O O O O Hf O Hf Hf O O O O Hf O Hf O O Hf O O O Hf Hf O O Hf Hf Hf Hf O Hf Hf O O Hf Lu O Sn O O O O Sn Lu O O Sn O O O Sn Sn O O Sn O O O", "tags": "10100011111111100111100011000101010111110011101110101110000000100111000011211211212212221111122212121121122211221111222221211221111121222221222111111111111111111111111", "positions_angstrom": [[5.175, 5.242, 9.954], [4.009, 0.845, 5.631], [1.561, 2.341, 12.286], [4.506, 9.771, 5.746], [3.148, 3.468, 6.098], [2.521, 4.906, 6.695], [3.639, 4.888, 9.624], [9.191, 2.972, 9.138], [4.778, 10.105, 11.822], [1.279, 8.791, 14.472], [9.755, 3.582, 12.401], [9.754, 1.039, 11.997], [2.683, 5.827, 10.531], [8.198, 7.9, 12.364], [4.296, 3.124, 15.379], [4.399, 2.02, 7.991], [7.486, 9.611, 5.937], [4.162, 1.963, 9.582], [2.14, 10.181, 12.059], [3.284, 0.621, 9.885], [7.967, 1.72, 13.956], [7.993, 0.663, 5.796], [10.472, 0.589, 6.181], [8.596, 8.468, 5.523], [6.046, 0.278, 10.946], [5.489, 7.395, 11.482], [9.773, 7.464, 6.079], [3.448, 8.718, 5.035], [9.188, 4.302, 8.208], [3.3, 9.966, 11.005], [3.411, 1.947, 6.694], [8.658, 7.193, 11.018], [0.634, 7.739, 5.19], [10.611, 2.35, 11.636], [2.069, 1.305, 7.352], [3.311, 8.449, 10.51], [1.178, 6.116, 14.252], [8.513, 0.611, 12.954], [1.768, 7.479, 13.673], [8.146, 3.417, 10.318], [2.666, 6.396, 5.987], [0.243, 10.16, 8.576], [9.358, 8.354, 10.119], [3.421, 3.327, 10.016], [7.34, 0.236, 11.856], [9.349, 5.873, 6.006], [6.058, 9.849, 9.642], [2.126, 7.33, 10.703], [1.229, 7.712, 9.45], [8.902, 1.745, 8.074], [5.526, 1.742, 10.464], [9.834, 4.478, 6.72], [7.496, 6.51, 10.122], [8.51, 4.384, 11.585], [10.538, 2.642, 10.02], [1.863, 9.152, 6.875], [10.144, 7.732, 7.656], [6.03, 9.548, 5.164], [9.42, 3.087, 5.915], [0.948, 4.583, 6.869], [9.185, 1.55, 6.474], [3.348, 5.159, 8.052], [5.903, 6.675, 10.116], [7.209, 9.273, 7.5], [2.166, 7.961, 5.761], [8.625, 9.664, 18.218], [10.468, 8.571, 8.974], [9.407, 5.764, 11.386], [1.078, 0.036, 7.236], [4.611, 9.432, 7.344], [5.838, 8.989, 8.298], [5.655, 7.423, 8.687], [5.012, 4.531, 15.094], [2.989, 8.025, 19.425], [1.628, 4.346, 23.599], [1.238, 0.927, 15.006], [2.988, 0.743, 19.29], [4.067, 0.836, 23.649], [9.703, 0.815, 18.388], [5.738, 4.357, 20.007], [1.663, 2.599, 21.642], [9.663, 1.048, 16.281], [1.627, 0.845, 23.595], [6.88, 7.84, 23.6], [0.505, 0.789, 20.023], [5.505, 4.34, 22.126], [0.257, 4.342, 22.123], [8.173, 6.089, 23.223], [7.973, 3.934, 15.486], [7.064, 2.569, 19.494], [6.016, 3.0, 17.825], [1.874, 6.077, 19.434], [5.733, 8.032, 19.868], [4.07, 4.338, 23.65], [5.504, 0.838, 22.127], [9.318, 0.841, 23.651], [6.356, 9.398, 14.231], [1.665, 9.59, 21.641], [0.178, 3.93, 16.059], [9.321, 4.34, 23.649], [6.196, 6.984, 14.306], [8.346, 0.97, 19.878], [9.636, 2.593, 21.833], [4.786, 9.069, 17.029], [8.559, 6.164, 14.479], [8.171, 9.588, 23.225], [9.641, 9.594, 21.836], [4.388, 2.588, 21.836], [7.188, 9.708, 19.626], [3.087, 4.105, 19.501], [6.915, 6.091, 21.64], [9.639, 6.091, 21.83], [0.56, 7.852, 19.94], [4.666, 4.398, 18.247], [0.536, 4.322, 19.943], [9.779, 4.383, 18.272], [8.17, 2.59, 23.226], [4.39, 9.587, 21.833], [6.916, 9.585, 21.642], [6.88, 4.342, 23.596], [1.629, 7.839, 23.593], [1.491, 2.569, 16.176], [1.666, 6.087, 21.637], [8.057, 8.092, 14.321], [3.862, 10.377, 14.32], [4.39, 6.088, 21.833], [0.254, 0.844, 22.126], [5.874, 0.803, 19.964], [3.418, 3.245, 16.81], [5.889, 6.085, 17.985], [1.808, 9.632, 19.495], [2.056, 2.414, 19.673], [9.321, 7.838, 23.646], [8.632, 2.59, 17.906], [0.257, 7.84, 22.121], [5.508, 7.838, 22.126], [2.921, 6.088, 23.222], [2.92, 2.59, 23.224], [4.07, 7.838, 23.65], [7.283, 6.04, 19.515], [2.921, 9.587, 23.224], [6.913, 2.589, 21.643], [6.877, 0.839, 23.596], [5.348, 10.384, 15.685], [10.116, 4.857, 14.269], [3.394, 7.422, 13.661], [7.795, 2.048, 15.961], [6.959, 0.44, 16.674], [7.22, 4.542, 12.514], [2.963, 2.755, 14.486], [5.359, 1.937, 15.32], [4.569, 7.619, 18.276], [9.689, 7.769, 18.138], [1.329, 7.52, 12.076], [0.873, 2.394, 18.046], [2.485, 0.996, 13.474], [3.359, 6.052, 17.951], [8.574, 5.921, 17.903], [8.331, 4.271, 19.774], [5.043, 8.252, 13.179], [10.505, 9.849, 15.53], [0.61, 5.984, 17.976], [9.107, 9.89, 13.877], [6.792, 5.082, 14.384], [9.299, 8.319, 15.957], [0.724, 9.757, 17.702], [8.22, 7.775, 19.764]]}, "run_times": ["melt and quench of 2 cells with the learned potential PET-MAD, 64 runs (167 atoms): 2,305 to 6,877 s each on 4 vCPUs (AMD EPYC, Intel Xeon).", "r²SCAN relaxation, 128 runs (167 atoms): 154 to 1,148 s each on 16 vCPUs (AMD EPYC, Intel Xeon).", "HSE06 single point, 4 runs (167 atoms): 559 to 958 s each on 16 vCPUs (AMD EPYC, Intel Xeon)."]}